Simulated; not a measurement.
{"formula": "CaZn2", "space_group": "Imma", "property": "the elastic constants, and the bulk, shear and Young's moduli", "method": {"name": "small strains, starting from the crystal as relaxed in r²SCAN+D4", "program": "our DFT code", "run_in": "r²SCAN+D4", "as_run": ["Our DFT code strained the relaxed crystal, in r²SCAN+D4."], "in_general": "The cell is strained slightly along each independent direction, its atoms are relaxed, and the elastic constants are read from the stresses, in the ground state's own method and magnetic order. The moduli are Hill's means for a dense polycrystal at 0 K. They say how a perfect crystal gives at first, and nothing of when it yields or breaks. Our DFT code, VASP or ABINIT gives the forces and stresses, and our own scripts fit the constants to them. Outside our DFT code they also relax the atoms, and they correct VASP's stress for its cutoff."}, "notes": ["Our DFT code strained the relaxed crystal, in r²SCAN+D4."], "structure": {"cell": {"a": 4.523, "b": 7.302, "c": 7.408}, "sites": [["Ca", "4e", 0, 0.25, 0.0522], ["Zn", "8h", 0, 0.0638, 0.6635]], "relaxed_in": "r²SCAN+D4", "starting_structure": "a calculated one from the Materials Project"}, "values": {"bulk_modulus_in_GPa": 52, "shear_modulus_in_GPa": 28, "Young's_modulus_in_GPa": 71}, "notes_on_the_results": {"notes": ["Elastic constants in GPa (atoms relaxed under strains of about 2%, x along a and y in the plane of a and b): C₁₁ = 120, C₁₂ = 14.8, C₁₃ = 37.6, C₂₂ = 97.6, C₂₃ = 34.9, C₃₃ = 75.5, C₄₄ = 24.6, C₅₅ = 34.7, C₆₆ = 18.5.", "A polycrystal, by Hill's mean: bulk modulus 51.7 GPa, shear modulus 27.7 GPa, Young's modulus 70.5 GPa, Poisson's ratio 0.27.", "A scan of these strained cells with the program dftd4 found no sharp step in D4."]}, "run_times": {"this_calculation": ["Our DFT code, r²SCAN+D4 relaxation in a fixed cell for the elastic constants, 7 runs (6 atoms, 15×15×15 k-mesh): from 49 s (3 steps) to 4.1 min (5 steps) on 16 vCPUs, summing to 14 min.", "dftd4, D4 dispersion coefficients under strain (6 atoms): 2 s on 4 vCPUs (Intel Xeon).", "Together these used 3.8 vCPU-hours."]}}